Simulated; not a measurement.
{"series": "Mo in place of Al at the interfaces of Al3Sc (L12)", "what_changes": "the other material or the faces that meet", "about": "These values are gathered from the members' own records, and the series may have further members that aren't given here. A pair of members is compared in the methods that have both. The methods disagree on it if two put it in opposite orders, each by more than any stated margin, and it's otherwise too close to tell if one is within that margin. Signs are counted likewise. A percentage is null where the mean size is within the margin. Agreement between methods doesn't show that they're right.", "quantities": [{"quantity": "segregation energy, in eV: the guest's lowest form at the interface less its lowest in the bulk, so negative where it's bound", "methods_and_checks": ["r²SCAN relaxations, from a learned potential's search, with the other methods as single points on those structures, scaled to their own lattices. They're at 0 K, with one guest in a small periodic cell. A guest is kept to its named sort of site, in the bulk too, though it may prefer another. In our tests on 6 cases at interfaces, twice the area moved the lowest segregation energy by 0.04 eV on average (8% of the mean size, and at most 0.11 eV), and the change in the work of separation by 0.07 eV on average (8% of the mean size, and at most 0.18 eV). Harder searches on other potentials found a form over 0.05 eV lower, in the bulk or at the interface, in none of 20 random cases, and on the faces in 4 of 20. None of those tests had a compound wire or SiO2. Too few measurements could be compared to pass or fail our segregation energies at interfaces. Against the only one, a loosely measured enthalpy at Al's interface with Al₂O₃, r²SCAN bound the guest too weakly, by 57% of the measured size."], "members": [{"member": "coincidence interface of Al3Sc(111) with Ru(0001)", "r²SCAN": -0.18, "PBEsol": -0.15, "RPBE": -0.11}, {"member": "coincidence interface of Al3Sc(111) with N-terminated WC-type TaN(0001)", "note": "A form at the interface that relaxed about 0.5 eV lower isn't counted, since in it the guest or a host's atom moved to the other element's site.", "r²SCAN": -0.22, "PBEsol": -0.24, "RPBE": -0.2}], "agreement": {"margin": 0.05, "all methods": {"on_each_member's_sign": {"agree": 2, "disagree": 0}, "on_each_pair's_order": {"agree": 0, "disagree": 0, "too_close_to_tell": 1}}, "PBEsol against r²SCAN": {"on_each_member's_sign": {"agree": 2, "disagree": 0}, "on_each_pair's_order": {"agree": 0, "disagree": 0, "too_close_to_tell": 1}, "mean_difference": 0.005, "mean_absolute_difference_as_percent_of_the_mean_size": 12.5, "mean_absolute_difference_in_changes_between_members_as_percent_of_their_mean_size": null}, "RPBE against r²SCAN": {"on_each_member's_sign": {"agree": 2, "disagree": 0}, "on_each_pair's_order": {"agree": 0, "disagree": 0, "too_close_to_tell": 1}, "mean_difference": 0.045, "mean_absolute_difference_as_percent_of_the_mean_size": 22.5, "mean_absolute_difference_in_changes_between_members_as_percent_of_their_mean_size": null}}}, {"quantity": "change in the ideal work of separation, in eV for each guest, when the interface is parted into two free faces, with the guest on the face of the wire", "methods_and_checks": ["r²SCAN relaxations, from a learned potential's search, with the other methods as single points on those structures, scaled to their own lattices. They're at 0 K, with one guest in a small periodic cell. A guest is kept to its named sort of site, in the bulk too, though it may prefer another. In our tests on 6 cases at interfaces, twice the area moved the lowest segregation energy by 0.04 eV on average (8% of the mean size, and at most 0.11 eV), and the change in the work of separation by 0.07 eV on average (8% of the mean size, and at most 0.18 eV). Harder searches on other potentials found a form over 0.05 eV lower, in the bulk or at the interface, in none of 20 random cases, and on the faces in 4 of 20. None of those tests had a compound wire or SiO2. This sort missed its lab check, of the sign of a guest's effect on adhesion. With the guest in the lowest form that counted on either face, r²SCAN (in some cases r²SCAN+rVV10) had the right sign in 12 of 13 cases where it lowers a measured adhesion, and in 6 of 11 where it raises one (3 of 11 before we found values on oxides' faces unsound, and stopped counting them). With the guest kept on the wire's face those were 9 of 13 and 9 of 11. Most of the measurements are loose, and a bare face can be far more reactive than a real one."], "members": [{"member": "coincidence interface of Al3Sc(111) with Ru(0001)", "note": "The clean Al3Sc parts more easily within itself, so this isn't where the joint would break, and its own atoms may also gain by staying on the other face.", "r²SCAN": 0.3, "PBEsol": 0.29, "RPBE": 0.32}, {"member": "coincidence interface of Al3Sc(111) with N-terminated WC-type TaN(0001)", "note": "A form at the interface that relaxed about 0.5 eV lower isn't counted, since in it the guest or a host's atom moved to the other element's site. The clean Al3Sc parts more easily within itself, so this isn't where the joint would break, and its own atoms may also gain by staying on the other face. So its faces are metastable, and the value of a guest that disturbs them is unsure by up to about 1.4 eV.", "r²SCAN": 0.33, "PBEsol": 0.37, "RPBE": 0.4}], "agreement": {"margin": 0.05, "all methods": {"on_each_member's_sign": {"agree": 2, "disagree": 0}, "on_each_pair's_order": {"agree": 0, "disagree": 0, "too_close_to_tell": 1}}, "PBEsol against r²SCAN": {"on_each_member's_sign": {"agree": 2, "disagree": 0}, "on_each_pair's_order": {"agree": 0, "disagree": 0, "too_close_to_tell": 1}, "mean_difference": 0.015, "mean_absolute_difference_as_percent_of_the_mean_size": 7.9, "mean_absolute_difference_in_changes_between_members_as_percent_of_their_mean_size": null}, "RPBE against r²SCAN": {"on_each_member's_sign": {"agree": 2, "disagree": 0}, "on_each_pair's_order": {"agree": 0, "disagree": 0, "too_close_to_tell": 1}, "mean_difference": 0.045, "mean_absolute_difference_as_percent_of_the_mean_size": 14.3, "mean_absolute_difference_in_changes_between_members_as_percent_of_their_mean_size": null}}}]}